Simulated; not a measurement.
{"formula": "ZnSc2S4", "space_group": "Fd-3m", "property": "the gap and the moments in a hybrid functional", "method": {"name": "a hybrid functional, starting from the crystal as relaxed in r²SCAN", "program": "dft", "settings": {"hybrid": "PBE0"}, "run_in": "PBE0", "as_run": ["The DFT code calculated the crystal as relaxed in r²SCAN, with no atom moved, in PBE0, which has 25% exact exchange at every range, with the rest of exchange and correlation from PBE."], "in_general": "Bands and any moments are made self-consistent in the hybrid from the ground state's magnetic order, with atoms held and without spin–orbit coupling. The less a crystal screens, the more exact exchange it needs. In our tests against 125 nonmagnetic solids' measured gaps, HSE06 was mostly nearer where PBE0 gave under 5 eV, which averaged 0.5 too wide. PBE0 was nearer above. Beyond 6.5 eV both fell short. The DFT code gives the levels and the moments, and our own scripts find the band edges among them."}, "notes": ["The DFT code calculated the crystal as relaxed in r²SCAN, with no atom moved, in PBE0, which has 25% exact exchange at every range, with the rest of exchange and correlation from PBE."], "values": {"band_gap_by_PBE0_in_eV": 2.24}, "structure": {"origin_choice": 2, "cell": {"a": 10.491}, "sites": [["Zn", "8a", 0.125, 0.125, 0.125], ["Sc", "16d", 0.5, 0.5, 0.5], ["S", "32e", 0.2545, 0.2545, 0.2545]], "relaxed_in": "r²SCAN", "starting_structure": "a calculated one from the Materials Project"}, "notes_on_the_results": {"notes": ["Band gap (PBE0): 2.24 eV, direct, at Γ. r²SCAN's own gap is 0.93 eV, and direct."]}, "run_times": {"this_calculation": ["PBE0 single point (14 atoms, 4×4×4 k-mesh): 59 s on 16 vCPUs (AMD EPYC)."]}}